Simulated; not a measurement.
{"formula": "NbO2", "space_group": "C2/m", "property": "Bader charges", "method": {"name": "r²SCAN, with Bader's analysis of the density", "program": "our DFT code", "known_error": "In our tests on over 100 crystals, our DFT code's and VASP's mean charges of an element differed by 0.01 e in the median, and by about 0.3 e at most, in perchlorates, where our DFT code's match a calculation with all the electrons."}, "notes": ["Sites are numbered by element in the order of the structure's list, and are given only where an element's atoms differ by 0.05 e or more.", "A Bader charge is not an oxidation state: in a salt it's usually smaller, and in an alloy it also counts how the atoms share the space.", "Our own script averages the atoms' charges, and gives any maximum of the density on a bond between two like atoms of a non-metal or metalloid to those atoms.", "Electrons between the atoms, as in an electride, count as an atom's unless the density has a maximum there."], "caution": "The crystal's structure or ground state is in some doubt; see the notes after the results.", "values": {"mean_charges_e": {"Nb": 2.43, "O": -1.22}, "charges_of_unlike_sites_e": {"Nb1": 2.14, "Nb2": 2.73, "O1": -1.21, "O2": -1.1, "O3": -1.3, "O4": -1.26}, "mean_basin_volumes_Å3": {"Nb": 10.9, "O": 14.5}}, "structure": {"cell": {"a": 13.191, "b": 3.87, "c": 6.842, "beta": 111.56}, "sites": [["Nb", "4i", 0.0892, 0, 0.1561], ["Nb", "4i", 0.1932, 0, 0.7659], ["O", "4i", 0.0641, 0, 0.8335], ["O", "4i", 0.1387, 0, 0.4868], ["O", "4i", 0.2654, 0, 0.1548], ["O", "4i", 0.3611, 0, 0.8276]], "relaxed_in": "r²SCAN", "starting_structure": "a calculated one from the Alexandria database"}, "ground_state": {"method": "r²SCAN", "program": "our DFT code", "energy_above_hull_meV_per_atom": 47, "magnetic_order": "none"}, "notes_on_the_results": {"notes": ["The basins leave out 2% of the cell, where the density is under 0.001 electrons per bohr³.", "The remaining notes are on the crystal's structure and ground state.", "The crystal lies 47 meV per atom above another structure of this formula, one from the Materials Project in space group I4_1/a.", "The ground state's bands, in r²SCAN, touch or overlap only slightly, and that functional can close a real gap."]}, "run_times": {"this_property": ["Our DFT code, r²SCAN single point with Bader charges (12 atoms, 648 k-points): 11 s on 16 vCPUs (AMD EPYC)."]}}